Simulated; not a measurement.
{"formula": "Li2HPO3·H2O", "space_group": "P2_1/c", "property": "point defect", "of": {"defect": "Li vacancy", "site": ["Li", "4e", 0.3069, 0.1569, 0.4399]}, "method": {"name": "HSE06 supercell at one k-point, with the atoms held where r²SCAN+rVV10 left them after a search in PBEsol, and corrected for its size", "program": "VASP 6.6.1, with our DFT code for the band gap and the permittivities, and pydefect 0.10.1 for the correction", "known_error": "This sort of defect wasn't checked systematically, but donors' levels deeper than 0.1 eV were 0.3 eV from measured ones on average, and anion vacancies' 0.5 eV; it binds localised holes less deeply than our study in r²SCAN, by up to 2 eV in the widest gaps."}, "notes": ["Charges from +1 to −1 were calculated, in a supercell of 160 atoms whose images lie 10.0 Å apart. There, at one mean-value k-point, away from Γ, VASP relaxed twelve defect structures with PBEsol, and then, with r²SCAN+rVV10, the best at each charge that the defect held. A relaxation stops, often at its first step in the second functional, once it is predicted to gain under 4 meV more in the first or 8 meV in the second, and that gain is counted. One that runs out of steps may have up to 50 meV left. The size correction (after Kumagai and Oba) uses a static permittivity of 4.0 to 5.9 by axis. Of three sites it is on the one that is lowest at a charge of −1, by 0.03 and 0.19 eV in PBEsol. Its other charges were started only there, and on another site its levels may differ. Of the four sites that Li has, only three were calculated.", "The remaining notes are on the crystal's structure and ground state.", "The gap in r²SCAN+rVV10 is typically 20 to 30% too narrow, by our tests."], "caution": "Some of these results are doubtful; see the notes after them.", "structure": {"cell": {"a": 4.985, "b": 8.975, "c": 16.646, "beta": 93.41}, "sites": [["Li", "4e", 0.1771, 0.1478, 0.0468], ["Li", "4e", 0.1887, 0.6796, 0.6114], ["Li", "4e", 0.3047, 0.6686, 0.9461], ["Li", "4e", 0.3069, 0.1569, 0.4399], ["H", "4e", 0.0755, 0.7358, 0.2511], ["H", "4e", 0.2271, 0.0111, 0.8078], ["H", "4e", 0.2271, 0.0632, 0.288], ["H", "4e", 0.3062, 0.0225, 0.6818], ["H", "4e", 0.2884, 0.0802, 0.1984], ["H", "4e", 0.3886, 0.7341, 0.2426], ["P", "4e", 0.2002, 0.0113, 0.602], ["P", "4e", 0.3023, 0.0019, 0.8905], ["O", "4e", 0.1054, 0.5066, 0.8952], ["O", "4e", 0.18, 0.6394, 0.4222], ["O", "4e", 0.185, 0.1425, 0.9276], ["O", "4e", 0.2238, 0.7112, 0.7281], ["O", "4e", 0.2623, 0.1378, 0.2473], ["O", "4e", 0.3021, 0.1481, 0.5581], ["O", "4e", 0.3106, 0.6331, 0.0671], ["O", "4e", 0.3907, 0.0002, 0.1028]], "relaxed_in": "r²SCAN+rVV10", "starting_structure": "a calculated one from the Materials Project"}, "values": {"host_band_gap_eV": 7.91, "stable_charges": [0, -1], "further_charges_may_be_stable": true, "transition_levels": [{"charges": "0/-1", "above_valence_band_eV": 1.05, "below_conduction_band_eV": 6.87}]}, "ground_state": {"method": "r²SCAN+rVV10", "program": "our DFT code", "energy_above_hull_meV_per_atom": 18, "magnetic_order": "none"}, "notes_on_the_results": {"notes": ["VASP then ran HSE06 on two of the defect's structures and on the perfect cell, with the atoms held. Those are the states that were stable in r²SCAN or might become so, and the hybrid hasn't tested any other charge. The valence-band top is the perfect cell's highest level, moved by r²SCAN's step from its k-point to the true top, and the gap of 7.9 eV is HSE06's by our DFT code.", "As the Fermi level rises through the gap, the defect's charge goes from 0 to −1. (0/−1) lies 1.05 eV above the valence-band top and 6.87 eV below the conduction-band bottom. No positive state was found to be stable in the gap (but no starting structure put a second hole into the first one's distortion).", "Counting from the valence-band top, the study from r²SCAN+rVV10's energies, in the same gap, has (0/−1) at 2.31 eV. That study's energy at a charge of 0 isn't plain r²SCAN's, whose self-interaction tends to spread a carrier. The trapped hole's energy is taken from its orbital, as calculated in the same structure without that carrier.", "At a charge of −1, its 4 nearest O (at first 1.90 to 1.97 Å away) move by 0.1 to 0.3 Å outwards. At a charge of 0, with one unpaired electron and 88% of the atoms' spin on two O, its 4 nearest O (at first 1.90 to 1.97 Å away) move about 0.2 Å outwards.", "With self-interaction taken out, the study in r²SCAN traps a hole 2.31 eV from the valence-band top, at a charge of 0. Methods can differ by half an eV or more on such a carrier, even on one structure.", "At a charge of +1 at least one starting structure didn't settle, or rearranged the whole cell, and is left out.", "HSE06 often makes so wide a gap too narrow, by a few tenths of an eV or, in the widest, by over 2 eV, so levels may lie further from one edge or both than is given, and one just inside the true gap may be missed."]}, "run_times": {"this_property": ["Our DFT code, r²SCAN single point, 2 runs (80 atoms): 9 s (16 k-points) and 26 s (60 k-points) on 16 vCPUs (AMD EPYC).", "Our DFT code, r²SCAN single point with band energies, 3 runs (80 atoms): from 11 s (16 k-points, bands at 5 k-points) to 33 s (16 k-points, bands at 44 k-points) on 16 vCPUs (AMD EPYC), summing to 57 s.", "Our DFT code, HSE06 single point with band energies (80 atoms, 8 k-points, bands at 2 k-points): 3.5 min on 32 vCPUs (AMD EPYC).", "Our DFT code, r²SCAN DFPT Γ-point phonons, permittivity and Born charges with their ground state (80 atoms, 16 k-points, further k-points of its own for the field's response): 4.7 min on 16 vCPUs (AMD EPYC).", "pydefect, finite-size charge corrections, 20 runs: 3 to 8 s each on 4 vCPUs, summing to 71 s.", "Its runs, timed or not, include those on the perfect crystal, and the semilocal search for the defect's structures."]}}